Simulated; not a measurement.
{"formula": "Ag3AuSeS", "space_group": "I2_13", "property": "point defect", "of": {"defect": "Er on Ag's site", "site": ["Ag", "12b", 0.8633, 0, 0.25]}, "method": {"name": "r²SCAN supercell at one k-point, searched from several starting structures in PBEsol, corrected for its size, and set against HSE06's band edges, with the 4f electrons of Er held in the core, as many as Er³⁺ has", "program": "VASP 6.6.1, with our DFT code for the band edges and the permittivity, and pydefect 0.10.1 for the correction", "known_error": "This sort of defect wasn't checked systematically, but donors' levels deeper than 0.1 eV were 0.4 eV from measured ones on average, and anion vacancies' 0.6 eV; any level at which the 4f shell of Er gains or loses an electron is missing, and so is any charge that needs one; formation energies were 0.5 eV off for Schottky and Frenkel pairs, nearly all in halides, and a like calculation of neutral oxygen vacancies was 0.8 eV off."}, "notes": ["Only the nearest neighbours are listed, so longer bonds may be left out.", "The remaining notes are on the crystal's structure and ground state.", "r²SCAN puts Cu's and Ag's filled d levels too high, so such a compound's gap is typically 0.6 to 1.1 eV too narrow, and can close."], "caution": "Some of these results are doubtful; see the notes after them.", "values": {"host_band_gap_eV": 1.0, "stable_charges": [2, 1, 0], "further_charges_may_be_stable": true, "transition_levels": [{"charges": "+2/+1", "above_valence_band_eV": 0.98, "below_conduction_band_eV": 0.03, "kind": "shallow donor"}, {"charges": "+1/0", "above_valence_band_eV": 1.0, "below_conduction_band_eV": 0.01, "kind": "shallow donor"}], "formation_energy_with_fermi_level_at_valence_band_top_eV": {"+2": 0.51, "+1": 1.48, "0": 2.48}, "formation_energy_with_fermi_level_in_mid_gap_eV": 1.51, "growth_for_these_energies": {"favours_the_defect": "most", "chemical_potentials_from_elements_at_0_K_eV": {"Er": -5.64, "Ag": -0.04}, "in_equilibrium_with": ["solid Ag₂S from the Materials Project", "solid AgAuS from our own calculations", "solid AgAu (structure by analogy)", "solid ErAgS₂"]}}, "structure": {"cell": {"a": 9.905}, "sites": [["Ag", "12b", 0.3694, 0, 0.25], ["Ag", "12b", 0.8633, 0, 0.25], ["Au", "8a", 0.1245, 0.1245, 0.1245], ["Se", "8a", 0.4808, 0.4808, 0.4808], ["S", "8a", 0.2622, 0.2622, 0.2622]], "relaxed_in": "r²SCAN", "starting_structure": "a calculated one from the Materials Project"}, "ground_state": {"method": "r²SCAN", "program": "our DFT code", "energy_above_hull_meV_per_atom": 5, "magnetic_order": "none"}, "notes_on_the_results": {"notes": ["Charges from +2 to 0 were calculated, in a supercell of 48 atoms whose images lie 9.9 Å apart. There, at one mean-value k-point, away from Γ, VASP relaxed eleven defect structures with PBEsol, and then, with r²SCAN, the best at each charge that the defect held. A relaxation stops, often at its first step in the second functional, once it is predicted to gain under 4 meV more in the first or 8 meV in the second, and that gain is counted. One that runs out of steps may have up to 50 meV left. The size correction (after Kumagai and Oba) uses a static permittivity of 21, from our DFT code's perturbation theory with r²SCAN. That functional gives this crystal a direct gap of only 0.49 eV, so the permittivity is a rough one, from a coarse k-mesh that avoids the points of high symmetry. Of two sites it is on the one that is lowest at a charge of +2, by 0.01 eV in PBEsol. Its other charges were started only there, and on another site its levels may differ.", "Aligned by the mean electrostatic potential, HSE06's valence-band top lies 0.42 eV below r²SCAN's, and its conduction-band bottom 0.12 eV above r²SCAN's, whose gap is 0.46 eV with the supercell's settings. These values leave out spin–orbit coupling, which widens the ground state's gap by 0.02 eV. Unless it is said below, a deep level stays put while those edges move, so its depth changes by that edge's shift.", "The level (+2/+1) is shallow: no deeper state of its electron was found by a search that began in PBEsol, and a hydrogen-like model with a calculated band mass of 0.22 free-electron masses binds it by roughly 0.028 eV. The level (+1/0) is shallow: no deeper state of its electron was found by a search that began in PBEsol, and a hydrogen-like model with a calculated band mass of 0.22 free-electron masses binds it by under 0.01 eV.", "At a charge of +2, it has 2 S at 2.64 Å, 2 Se at 2.81 Å, 2 Au at 3.13 Å and 2 Ag at 3.19 Å, where Ag had 2 S at 2.67 Å, 2 Se at 2.92 Å, 4 Ag at 3.01 to 3.06 Å and 2 Au at 3.12 Å (of which 2 Ag are now 3.27 Å away).", "These energies put the crystal 5 meV per atom above its competing phases of other formulas, which is within the functional's error, so it is taken as level with them, which narrows the chemical potentials' range or fixes them.", "The 4f electrons of Er are held in the core, so any band edge, level or trapping that they would bring is left out. No run was made at a negative charge, since the search stops where PBEsol shows no level of the defect's own for more electrons, so such a state isn't ruled out."]}, "run_times": {"this_property": ["Our DFT code, HSE06 single point with band energies (24 atoms, 32 k-points, bands at 1 k-point): 2.5 min on 32 vCPUs (Intel Xeon).", "Our DFT code, r²SCAN single point with band energies (24 atoms, 32 k-points, bands at 4 k-points): 40 s on 4 vCPUs (Intel Xeon).", "Our DFT code, r²SCAN DFPT permittivity and Born charges with their ground state (24 atoms, 3×3×3 k-mesh): 20 min on 16 vCPUs (Intel Xeon).", "Our DFT code, r²SCAN DFPT Γ-point phonons with their ground state (24 atoms, 3×3×3 k-mesh): 68 min on 16 vCPUs (AMD EPYC).", "pydefect, finite-size charge corrections, 7 runs: 2 s each on 4 vCPUs, summing to 14 s.", "Its runs, timed or not, include those on the perfect crystal, and any on an element, but not those behind its hull of competing phases."]}}